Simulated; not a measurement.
{"formula": "BaSrAuGe2Si", "space_group": "Fmmm", "property": "Bader charges", "method": {"name": "r²SCAN, with Bader's analysis of the density", "program": "our DFT code", "known_error": "In our tests on over 100 crystals, our DFT code's and VASP's mean charges of an element differed by 0.01 e in the median, and by about 0.3 e at most, in perchlorates, where our DFT code's match a calculation with all the electrons."}, "notes": ["A Bader charge is not an oxidation state: in a salt it's usually smaller, and in an alloy it also counts how the atoms share the space.", "Our own script averages the atoms' charges, and gives any maximum of the density on a bond between two like atoms of a non-metal or metalloid to those atoms.", "Electrons between the atoms, as in an electride, count as an atom's unless the density has a maximum there.", "The values leave out spin–orbit coupling."], "values": {"mean_charges_e": {"Ba": 1.28, "Sr": 1.4, "Au": -1.01, "Ge": -0.66, "Si": -0.36}, "mean_basin_volumes_Å3": {"Ba": 26.6, "Sr": 20.7, "Au": 29.8, "Ge": 27.1, "Si": 24.5}}, "structure": {"cell": {"a": 8.616, "b": 9.656, "c": 14.977}, "sites": [["Ba", "8f", 0.25, 0.25, 0.25], ["Sr", "8h", 0, 0.2483, 0], ["Au", "8i", 0, 0, 0.3295], ["Ge", "16n", 0.2454, 0, 0.0823], ["Si", "8i", 0, 0, 0.1631]], "relaxed_in": "r²SCAN", "starting_structure": "a calculated one from the Open Quantum Materials Database"}, "ground_state": {"method": "r²SCAN", "program": "our DFT code", "energy_above_hull_meV_per_atom": 31, "magnetic_order": "none"}, "run_times": {"this_property": ["Our DFT code, r²SCAN single point with Bader charges (12 atoms, 288 k-points): 13 s on 16 vCPUs (AMD EPYC)."]}}